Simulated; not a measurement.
{"formula": "Co24Ni5", "space_group": "I-43m", "property": "magnetic ground state among collinear orders", "method": {"name": "r²SCAN", "program": "dft", "known_error": "On metals of V to Ni other than oxides and halides in our tests, it told rightly whether a magnet has a net moment or is an antiferromagnet in 82 of 96, made strong magnets' net moments 14% too large on average, and gave moments to 13 of 22 that have no magnetic order. Its competing phases and elements may have used any of our builds. Put on one zero, their energies agreed within 0.13 meV per atom in nine of ten, but about one magnetic run in fifty ended in another state."}, "notes": ["The moments are spins alone, and a site's is that within a sphere whose radius is about 0.4 of its atom's shortest bond.", "A label such as Co1 counts that element's sites, in the structure's order.", "Moments that are too large can reverse the polarisation's sign, as they do in iron.", "r²SCAN puts the magnetic metals Cr, Fe and Co too low in energy beside many of their compounds, so one that has been made can seem unstable, most of all where that element is among its competing phases.", "In our tests r²SCAN made most magnetic metals' net moments too large, a few by over half. A weak moment can be several times too large, and even a large one may not be real."], "caution": "Some of these results are doubtful; see the notes after them.", "values": {"magnetic_order": "ferromagnetic", "kind_of_order_is_decided_in_this_method": true, "net_moment_μB_per_formula_unit": 46.9, "magnetisation_T": 1.74, "site_moments_μB": {"Co1": 1.93, "Co2": 1.97, "Ni1": 0.66, "Ni2": 0.71}, "spin_polarisation_at_fermi_level_percent": -76, "list_of_orders": [{"order": "parallel spins", "energy_meV_per_magnetic_atom": 0}, {"order": "spins opposed in none of the Co1–Co1 pairs at 2.21 Å, none of the Co1–Co2 pairs at 2.28 Å and all at 2.42 Å", "energy_meV_per_magnetic_atom": 200}, {"order": "spins opposed in none of the Co1–Co1 pairs at 2.21 Å, all of the Co1–Co2 pairs at 2.28 Å and none at 2.42 Å (0.8 μB on only 1/5 of the Ni)", "energy_meV_per_magnetic_atom": 237}]}, "structure": {"cell": {"a": 8.572}, "sites": [["Co", "24g", 0.0911, 0.0911, 0.2817], ["Co", "24g", 0.142, 0.142, 0.5377], ["Ni", "2a", 0, 0, 0], ["Ni", "8c", 0.3211, 0.3211, 0.3211]], "relaxed_in": "r²SCAN", "starting_structure": "a calculated one from the Open Quantum Materials Database"}, "ground_state": {"method": "r²SCAN", "program": "dft", "energy_above_hull_meV_per_atom": 74}, "notes_on_the_results": {"notes": ["By their coarse meshes of k-points, the list's energies can be several meV off.", "The polarisation is averaged over about 0.1 eV, and is negative since it favours the minority spin.", "This is the lowest state found from 13 collinear starts. The list's distances and energies, per Co or Ni atom, are from rougher runs with fewer k-points, on the structure relaxed from parallel spins. With the two compared states relaxed and with the full k-points, the best other state lies 182 meV per Co or Ni atom higher. The list leaves out further states, from +281 up."]}}